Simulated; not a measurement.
{"formula": "Sr4V2O4(Se2O5)(SeO3)4", "space_group": "Fdd2", "property": "relaxed structure and ground state", "method": {"name": "revPBE+D3", "program": "dft", "in_general": "The crystal is relaxed with density functional theory in a plane-wave PAW code, using revPBE+D3, with spin. That is revPBE, a GGA functional, with the D3(BJ) correction for dispersion forces. DFT starts from a learned potential's guess (PET-MAD or PET-OMat) where that lies near the starting structure, and from the starting structure too where the guess goes far. A few collinear magnetic orders are tried wherever a moment survives, and the relaxation keeps the starting symmetry unless such an order lowers it. All this is at 0 K, for perfectly ordered crystals, without zero-point energy, spin–orbit coupling or a Hubbard U."}, "structure": {"cell": {"a": 12.243, "b": 25.175, "c": 12.836}, "sites": [["Sr", "16b", 0.1071, 0.2144, 0], ["Sr", "16b", 0.1216, 0.3804, 0.9788], ["V", "16b", 0.1067, 0.1311, 0.2557], ["Se", "16b", 0.0992, 0.0598, 0.9611], ["Se", "16b", 0.1073, 0.4518, 0.7238], ["Se", "16b", 0.1217, 0.0272, 0.5022], ["O", "8a", 0, 0, 0.4345], ["O", "16b", 0.0183, 0.4265, 0.5343], ["O", "16b", 0.0303, 0.4073, 0.7989], ["O", "16b", 0.0427, 0.2161, 0.5599], ["O", "16b", 0.0499, 0.0517, 0.8362], ["O", "16b", 0.0551, 0.1671, 0.1609], ["O", "16b", 0.0633, 0.0556, 0.6085], ["O", "16b", 0.0679, 0.1553, 0.4005], ["O", "16b", 0.0726, 0.2213, 0.8025], ["O", "16b", 0.0783, 0.3298, 0.4557], ["O", "16b", 0.0868, 0.3699, 0.1944]], "relaxed_in": "revPBE+D3", "starting_structure": "a measured one from the Crystallography Open Database", "before_relaxation": {"space_group": "Fdd2", "cell": {"a": 12.158, "b": 25.161, "c": 12.859}, "sites": [["Sr", "16b", 0.1094, 0.2143, 0], ["Sr", "16b", 0.1212, 0.3794, 0.9769], ["V", "16b", 0.1055, 0.1305, 0.2555], ["Se", "16b", 0.098, 0.061, 0.9578], ["Se", "16b", 0.1099, 0.4502, 0.7235], ["Se", "16b", 0.1206, 0.0255, 0.5062], ["O", "8a", 0, 0, 0.4412], ["O", "16b", 0.0166, 0.4251, 0.53], ["O", "16b", 0.0352, 0.4066, 0.7971], ["O", "16b", 0.0388, 0.2139, 0.5562], ["O", "16b", 0.0476, 0.0522, 0.8357], ["O", "16b", 0.0553, 0.1654, 0.1604], ["O", "16b", 0.0653, 0.0527, 0.6126], ["O", "16b", 0.0691, 0.1548, 0.3994], ["O", "16b", 0.0763, 0.2198, 0.8026], ["O", "16b", 0.0809, 0.3288, 0.4579], ["O", "16b", 0.0894, 0.3703, 0.1901]]}}, "values": {"volume_Å3_per_atom": 14.99, "density_g_per_cm3": 4.24, "formation_energy_eV_per_atom": -1.742, "band_gap_eV": 2.63, "least_direct_gap_eV": 2.63, "magnetic_order": "none"}, "measured": ["Measured at an unlisted temperature: a = 12.158 Å, b = 25.161 Å and c = 12.859 Å (Yeon et al., Inorganic Chemistry, 2011; COD 4327890). The relaxed volume is 0.6% larger. In the measured cell, the relaxed fractional coordinates put every atom within 0.10 Å of its measured place."], "notes_on_the_results": {"notes": ["Relaxed Sr₄V₂O₄(Se₂O₅)(SeO₃)₄: space group Fdd2, 66 atoms in the primitive cell, 14.99 Å³ per atom, 4.24 g/cm³", "Neighbours: Sr1 has 9 O (7 at 2.47 to 2.71 and 2 at 3.09 to 3.15 Å). Sr2 has 11 O (7 at 2.56 to 2.81 and 4 at 3.23 to 3.41 Å) [1 more O at 3.99 Å]. V has 5 O (2 at 1.64 to 1.65 and 3 at 1.94 to 2.01 Å, the nearest two 109° apart). Se1, Se2 and Se3 have 3 O at 1.69 to 1.86 Å [SeO₃ trigonal pyramid]. O1 has 2 Se at 1.86 Å (124° apart). O2 has 1 Se at 1.75 Å and 1 V at 1.94 Å (Se–O–V 131°). O3 and O8 have 1 Se at 1.75 to 1.76 Å, 1 V at 2.01 Å (Se–O–V 125 to 127°) and 1 Sr at 2.65 to 2.68 Å. O4 has 1 Se at 1.69 Å and 3 Sr (1 at 2.65, 1 at 3.23 and 1 at 3.32 Å). O5 and O11 have 1 Se at 1.72 Å and 3 Sr at 2.58 to 2.81 Å. O6 and O10 have 1 V at 1.64 to 1.65 Å and 1 Sr at 2.47 to 2.59 Å. O7 has 1 Se at 1.70 Å and 4 Sr (1 at 2.56 and 3 at 3.09 to 3.24 Å). O9 has 1 Se at 1.69 Å and 2 Sr at 2.57 and 2.58 Å. The shortest Sr–Se distance is 3.49 Å, Sr–V 3.89 Å and Sr–Sr 3.93 Å.", "DFT ends in this structure both from the starting structure and from a learned potential's guess.", "Formation energy: −1.742 eV per atom, from fcc Sr (space group Fm-3m), bcc V (space group Im-3m), trigonal Se (space group P3_121) and O₂ molecules.", "Magnetism: no moments survive from a start with parallel spins.", "Band gap (revPBE+D3): 2.63 eV, direct, at Γ. The conduction bands are as low at the zone-boundary point k = (0.5, 0.5, 0.5), to within 0.01 eV. Here k is in the reciprocal axes of the conventional cell."]}, "run_times": {"this_calculation": ["The learned potential PET-OMat, first guess at the structure, which DFT may not use (66 atoms): 19 s on 4 vCPUs (AMD EPYC).", "revPBE+D3 single point, 3 runs (66 atoms): from 21 s (9 k-points, spin-polarised) to 28 s (45 k-points) on 16 vCPUs (AMD EPYC), summing to 74 s.", "revPBE+D3 relaxation, 2 runs (66 atoms, 9 k-points): 26 s (7 steps) and 51 s (10 steps) on 16 vCPUs.", "revPBE+D3 single point with band energies, 2 runs (66 atoms, 9 k-points): 45 s (bands at 26 k-points) and 2.7 min (bands at 42 k-points) on 16 vCPUs.", "s-dftd3, D3 dispersion energies at several volumes (66 atoms): 2 s on 4 vCPUs (AMD EPYC).", "Together these used 97 vCPU-minutes."]}}